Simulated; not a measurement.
{"formula": "YIn8", "space_group": "I4/mmm", "property": "plasma frequency and Fermi velocity", "method": {"name": "r²SCAN", "program": "The DFT code and BoltzTraP2 26.3.1", "known_error": "In our tests on 28 metals, its plasma frequencies missed the measured ones by 13% in the median and were mostly too high, most of all in the magnets Fe and FeSn, at 1.7 and 2.6 times the measured."}, "notes": ["BoltzTraP2 interpolated the bands from 4305 irreducible k-points. The sums over the Fermi surface are at 300 K, without spin–orbit coupling. The plasma frequency is Drude's, unscreened. All electrons are taken to have one mean free path λ, which isn't calculated. Correlations that make electrons heavier are left out."], "structure": {"cell": {"a": 10.042, "c": 4.583}, "sites": [["Y", "2a", 0, 0, 0], ["In", "8h", 0.3301, 0.3301, 0], ["In", "8i", 0.3355, 0, 0]], "relaxed_in": "r²SCAN", "starting_structure": "a calculated one from the Alexandria database"}, "values": {"plasma_frequency_eV": 5.54, "rms_fermi_velocity_1e5_m_per_s": 8.14, "resistivity_times_mean_free_path_1e-16_ohm_m2": 14.3, "lowest_plasma_frequency_eV": 5.18, "highest_plasma_frequency_eV": 5.72, "resistivity_times_mean_free_path_along_best_axis_1e-16_ohm_m2": 13.6, "resistivity_times_mean_free_path_along_worst_axis_1e-16_ohm_m2": 15.9}, "ground_state": {"method": "r²SCAN", "program": "dft", "energy_above_hull_meV_per_atom": 92, "magnetic_order": "none"}, "notes_on_the_results": {"notes": ["The plasma frequency is 5.72 eV in the ab plane and 5.18 along c, with a root mean square of 5.54. On their own k-mesh, these sums have 0.46 states per eV and atom at the Fermi level.", "The resistivity times λ is 13.6 × 10⁻¹⁶ Ω m² in the ab plane and 15.9 along c, with a harmonic mean of 14.3."]}, "run_times": {"this_property": ["r²SCAN single point with band energies (9 atoms, 192 k-points, bands at 42 k-points): 14 s on 4 vCPUs (AMD EPYC).", "r²SCAN single point with band energies, 11 runs (9 atoms, 192 k-points): from 9 s (bands at 110 k-points) to 50 s (bands at 2,153 k-points) on 16 vCPUs (AMD EPYC), summing to 4.0 min.", "BoltzTraP2, band interpolation and Boltzmann transport, 5 runs (9 atoms): from 5 s (8 bands, 42 irreducible k-points) to 25 s (8 bands, 1,595 irreducible k-points) on 4 vCPUs (AMD EPYC), summing to 57 s.", "BoltzTraP2, band interpolation and Boltzmann transport (9 atoms, 8 bands, 4,305 irreducible k-points): 99 s on 32 vCPUs (AMD EPYC).", "Together these used 2.0 vCPU-hours."]}}